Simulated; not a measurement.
{"formula": "TaVRuGa", "space_group": "F-43m", "property": "Mössbauer parameters", "of": {"nucleus": "99Ru"}, "method": {"name": "r²SCAN", "program": "dft", "known_error": "In our tests its isomer shifts missed 11 measured ones by 0.06 mm/s on average, of a range of 1.9."}, "notes": ["The parameters are for atoms at rest. Velocities are for the γ ray of 89.4 keV.", "The hyperfine field rests on the calculated magnetic order, leaves out its orbital and dipolar parts, which can be as large, and isn't given as a value. In our tests on two oxides, with parallel spins, it was 0.9 and 2.9 times the measured one.", "The isomer shift is against Ru metal, from the density at the nucleus by a straight line that is fitted to the measured shifts of 11 sites. Four of those are complex ions, which we calculated in salts of our own choice.", "The values leave out spin–orbit coupling.", "The remaining notes are on the crystal's structure and ground state.", "r²SCAN can give a metal moments that are too large, or that the real one lacks, and can choose the wrong order."], "structure": {"cell": {"a": 6.203}, "sites": [["Ta", "4a", 0, 0, 0], ["V", "4c", 0.25, 0.25, 0.25], ["Ru", "4d", 0.75, 0.75, 0.75], ["Ga", "4b", 0.5, 0.5, 0.5]], "relaxed_in": "r²SCAN", "starting_structure": "a calculated one from the Alexandria database"}, "values": {"sites": {"Ru": {"isomer_shift_mm_per_s": -0.24, "quadrupole_coupling_mm_per_s": 0, "contact_hyperfine_field_T": null}}}, "ground_state": {"method": "r²SCAN", "program": "dft", "energy_above_hull_meV_per_atom": 11, "magnetic_order": "ferromagnetic"}, "notes_on_the_results": {"notes": ["At Ru the calculation gives a contact hyperfine field of −26.1 T, counted as positive along the crystal's net spin moment.", "By Löwdin's projections, Ru's d orbitals hold 7.38 electrons. These counts move charge from anions to cations, so they compare only between sites with like neighbours, and to about 0.03 electron."]}, "run_times": {"this_property": ["r²SCAN single point with electric field gradients (4 atoms, 26×26×26 k-mesh, spin-polarised): 73 s on 16 vCPUs (Intel Xeon).", "r²SCAN single point with electric field gradients (4 atoms, 19×19×19 k-mesh, spin-polarised): 2.5 min on 4 vCPUs (Intel Xeon).", "r²SCAN single point (4 atoms, 15×15×15 k-mesh, spin-polarised): 86 s on 4 vCPUs (Intel Xeon).", "Together these used 35 vCPU-minutes."]}}